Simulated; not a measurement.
{"step": "cyclo[CH(SiH)CHCHCHCH]* → (Cp)* + SiH*", "abbreviations": {"Cp": "cyclopentadienyl, C5H5"}, "face": "CoSi₂(110)", "about": "Part of a network of reactions for the thermal atomic layer deposition of CoSi2 on itself. The slab was cut from the crystal at rev-vdW-DF2's lattice (a = 5.349 Å), and is 7.6 Å thick, with its lowest 60% of atoms held and Co and Si outermost. In rev-vdW-DF2 its surface energy is 16% above that of the lowest face that was tried, (111), at chemical potentials midway between those of the film's equilibria with its two neighbouring solids. In rev-vdW-DF2's tests of this slab with Cl, CO and an adatom, a finer k-mesh than the energies' moved an energy of adsorption by up to 0.03 eV (1.8%), a wider cell (where the site was the same) by 0.02 eV (1.3%), and more held layers by 0.03 eV (1.8%), where the percentages are of those energies' mean size.", "method": "Plane-wave PAW DFT in our DFT code. rev-vdW-DF2 made the structures and vibrations, from starts that learned potentials proposed, and r²SCAN+rVV10, optB88-vdW and RPBE are single points on those structures. optB88-vdW is close kin to rev-vdW-DF2, so their agreement shows little, and RPBE has no dispersion, so it binds large fragments too weakly. A star marks what is adsorbed. Each fragment is alone in its cell on a clean face, where a film that grows is crowded and rough. Energies are electronic, with no zero-point energy unless they say so. The slab is Co30Si60, with its lowest 54 atoms held, in a cell of 1.21 nm² by 25 Å, with a dipole correction. Its k-mesh is 2×2 shifted for structures and 3×3 shifted for energies, which are extrapolated from a Gaussian smearing of 0.2 eV. Each energy had a search for lower electronic states. rev-vdW-DF2's also tested for a magnet, and the other methods have spin only where it found one. Wavenumbers are with the slab held still, so by the reduced mass the stretch of a bond to one of its atoms is too low, by up to about half where that atom is much the lighter. Reactants and products are each at their lowest found, and apart, from runs that aren't among those timed here. Atoms count as bonded within 1.22 times the sum of their covalent radii plus 0.1 Å, and hollows of different stacking aren't told apart.", "search": "The learned potential PET-MAD began 18 scans and 40 guesses with the bonds half made, and refined the lowest, which it also tried at 24 other places. Another learned potential climbed from 32 copies of the lowest tops. DFT tried 3 of the lowest paths, and a lower one may exist. Moves between sites and conformers are taken to be faster than the step. One calculator jumped between all these structures, which is the likely cause of any warning on its trajectory's energy.", "known_errors": ["Against 15 barriers of small molecules on Ru, Rh, Ir and NiAl, derived from measurements (three are those of functionals that match molecular beams, one of them RPBE), the mean absolute error was 0.41 eV (46% of the mean size) in rev-vdW-DF2, 0.50 (55%) in r²SCAN+rVV10, 0.35 (39%) in optB88-vdW and 0.16 (18%) in RPBE. On average rev-vdW-DF2 put the 7 from the gas 0.56 eV (77%) too low, the 5 splittings on the surface 0.29 eV (31%) too low and the 3 recombinations 0.28 eV (22%) too high. In rev-vdW-DF2, 29 differences between them of over 0.2 eV (0.87 on average) were 58% off, and 86% had the right sign. So rev-vdW-DF2 missed our pass mark (0.2 eV and 25%, with differences under 50% off and 85% right in sign). RPBE met it. Trends between faces are barely tested. No measured case had a halogen, a precursor or a large ligand, or was on Mo or a silicide.", "A random 162 steps were searched again on PET-MAD alone, about three times as hard and from another seed. In rev-vdW-DF2 its top was over 0.1 eV lower (about 14% of a typical barrier) in 24, and that much higher in 11. Only 10 of the lower ones were converged saddles that lead to the products, and those were at most 0.5 eV lower.", "As a test of the program alone, VASP made r²SCAN+rVV10 single points on the same structures for 1099 steps of smaller fragments without spin. Its barriers differed from our DFT code's by a mean 0.004 eV (0.6% of their mean size), and by at most 0.03."], "outcome": "The top is a saddle that was converged on DFT's forces, with a negative curvature along its mode. DFT relaxations from its two sides gave the structures before and after it. Those could stop at 0.05 eV/Å, so either may be a shelf and no true minimum.", "top_above_the_reactants_eV": {"rev-vdW-DF2": 0.61, "r²SCAN+rVV10": 0.71, "optB88-vdW": 0.6, "RPBE": 0.44, "range": "0.27 eV, 46% of their mean size (0.11 eV without RPBE)"}, "reaction_energy_eV": {"rev-vdW-DF2": -0.42, "r²SCAN+rVV10": -0.54, "optB88-vdW": -0.36, "RPBE": -0.63, "range": "0.27 eV, 55% of their mean size (0.18 eV without RPBE)", "signs": "agree"}, "rates": {"about": "By transition-state theory, at kT/h over the highest in free energy of the top and the two sides, with no tunnelling, diffusion or count of equivalent paths. Where two fragments meet, a constant is per site, and is to be multiplied by both coverages. The adsorbate's atoms vibrate harmonically on a rigid slab, with imaginary modes and those under 50 cm⁻¹ raised to that, which understates the entropy of what is loosely bound.", "°C": [200, 300, 400], "forward": {"rev-vdW-DF2_zero_point_change_to_the_top_eV": -0.06, "rev-vdW-DF2_prefactor_over_the_top_at_300_°C_per_s": "6.1e+13", "log10_rate_constant_per_s": {"rev-vdW-DF2": [7.8, 8.9, 9.7], "r²SCAN+rVV10": [6.7, 8.1, 9.0], "optB88-vdW": [7.9, 9.0, 9.8], "RPBE": [9.6, 10.4, 11.0], "range": [2.9, 2.3, 2.0], "range_without_RPBE": [1.2, 0.9, 0.8]}}, "backward": {"rev-vdW-DF2_zero_point_change_to_the_top_eV": -0.02, "rev-vdW-DF2_prefactor_over_the_top_at_300_°C_per_s": "5.9e+13", "log10_rate_constant_per_s": {"rev-vdW-DF2": [2.8, 4.8, 6.2], "r²SCAN+rVV10": [0.6, 2.9, 4.6], "optB88-vdW": [3.7, 5.5, 6.8], "RPBE": [2.5, 4.5, 6.0], "range": [3.1, 2.6, 2.2], "range_without_RPBE": [3.1, 2.6, 2.2]}}}, "in_rev-vdW-DF2": {"apart": {"cyclo[CH(SiH)CHCHCHCH]*": "Si to 1 Co and 1 Si; C to 1 Si (×2); C to 1 Co (×2)", "(Cp)*": "C to 1 Co; C to 1 Si (×3); C to 1 Co and 1 Si", "SiH*": "Si to 2 Co and 4 Si"}, "along_the_path": {"before": {"eV_against_the_top_on_the_structures_mesh": -0.32, "parting_Si1–C3_Å": 1.95, "bonded": "Si to 1 Co and 1 Si; C to 1 Co (×2); C to 1 Si"}, "top": {"eV_against_the_top_on_the_structures_mesh": 0.0, "parting_Si1–C3_Å": 2.55, "bonded": "Si to 1 Co and 2 Si; C to 1 Co (×2); C to 1 Si"}, "after": {"eV_against_the_top_on_the_structures_mesh": -0.9, "parting_Si1–C3_Å": 3.78, "bonded": "Si to 2 Co and 4 Si; C to 1 Co (×2); C to 1 Si"}}, "at_the_top": {"bonds_to_the_slab_Å": {"Si1–Co(s)": [2.18], "Si1–Si(s)": [2.34, 2.76], "C7–Co(s)": [2.21], "C9–Co(s)": [2.14], "C11–Si(s)": [2.0]}, "own_bonds_Å": {"Si1–H2": 1.5, "C3–C5": 1.38, "C5–C7": 1.45, "C7–C9": 1.43, "C3–C11": 1.49, "C9–C11": 1.51}, "bader_charge_e": -0.44, "bader_charges_e": {"Si1": 0.83, "C3": -0.13, "C5": -0.04, "C7": -0.1, "C9": -0.15, "C11": -0.51}, "work_function_eV": {"clean": 5.09, "with_it": 4.29}, "d_band_centre_of_the_bonded_atoms_when_clean_eV": -1.17, "largest_move_of_a_slab_atom_Å": 0.2, "wavenumbers_cm-1": "131i 103 110 121 200 211 284 306 352 434 524 543 609 727 730 772 795 829 873 890 926 960 1018 1040 1067 1214 1232 1328 1340 1452 2103 3002 3055 3098 3113 3124", "structure_Å": "Si1 0.00 0.00 1.58; H2 -0.81 0.02 2.84; C3 2.19 -0.47 2.80; H4 1.90 0.45 3.30; C5 1.68 -1.74 3.02; H6 0.80 -1.97 3.62; C7 2.52 -2.74 2.39; H8 2.48 -3.79 2.67; C9 3.66 -2.07 1.85; H10 4.68 -2.46 1.86; C11 3.42 -0.59 1.97; H12 4.27 0.05 2.26; Co(s) 1.11 0.86 -0.09; Si(s) -0.78 2.17 0.07; Si(s) 0.64 -1.57 -0.04; Co(s) 2.55 -2.84 0.19; Si(s) 3.00 -0.47 0.02"}}, "run_times": ["a search for a fragment's poses with the learned potential PET-MAD (102 atoms): 1,396 s on 16 vCPUs (Intel Xeon).", "a search for a step's saddles with the learned potential PET-MAD (102 atoms): 1,596 s on 16 vCPUs (Intel Xeon).", "rev-vdW-DF2 search for a saddle and its ends in our DFT code, with the learned potential PET-MAD choosing the steps, 2 runs (102 atoms): 756 to 1,217 s each on 16 vCPUs (AMD EPYC, Intel Xeon).", "rev-vdW-DF2 relaxation of a slab in our DFT code (90 atoms): 25 s on 16 vCPUs (AMD EPYC).", "rev-vdW-DF2 single point on a slab in our DFT code, with a search for lower electronic states, 3 runs (90 to 102 atoms): 59 to 470 s each on 16 vCPUs (AMD EPYC, Intel Xeon).", "r²SCAN+rVV10 single point on a slab in our DFT code, with a search for lower electronic states, 2 runs (90 to 102 atoms): 132 to 187 s each on 16 vCPUs (AMD EPYC).", "optB88-vdW single point on a slab in our DFT code, with a search for lower electronic states, 2 runs (90 to 102 atoms): 101 to 154 s each on 16 vCPUs (Intel Xeon).", "RPBE single point on a slab in our DFT code, with a search for lower electronic states, 2 runs (90 to 102 atoms): 38 to 40 s each on 16 vCPUs (AMD EPYC).", "searches for saddles and their ends with a learned potential, and not DFT (102 atoms): 24 s on one shared H100.", "rev-vdW-DF2 force constants of an adsorbate by finite differences in our DFT code, 2 runs (102 atoms): 1,064 to 1,189 s each on 16 vCPUs (Intel Xeon)."]}